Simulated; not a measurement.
{"formula": "AgCdInS3", "space_group": "Cm", "property": "point defect", "of": {"defect": "Ag on Cd's site"}, "method": {"name": "HSE06 supercell at one k-point, with the atoms held where r²SCAN+rVV10 left them after a search in PBEsol, and corrected for its size", "program": "VASP 6.6.1, with our DFT code for the band gap and the permittivities, and pydefect 0.10.1 for the correction"}, "notes": ["Charges from +1 to −3 were calculated, in a supercell of 48 atoms whose images lie 10.0 Å apart. There, at one mean-value k-point, away from Γ, VASP relaxed 13 defect structures with PBEsol, and then, with r²SCAN+rVV10, the best at each charge that the defect held. A relaxation stops, often at its first step in the second functional, once it is predicted to gain under 4 meV more in the first or 8 meV in the second, and that gain is counted. One that runs out of steps may have up to 50 meV left. The size correction (after Kumagai and Oba) uses a static permittivity of 9.2 to 10.3 by axis.", "The remaining notes are on the crystal's structure and ground state.", "r²SCAN+rVV10 puts Cu's and Ag's filled d levels too high, so such a compound's gap is typically 0.6 to 1.1 eV too narrow, and can close."], "caution": "Some of these results are doubtful; see the notes after them.", "structure": {"cell": {"a": 13.647, "b": 4.076, "c": 5.87, "beta": 115.59}, "sites": [["Ag", "2a", 0, 0, 0], ["Cd", "2a", 0.3358, 0, 0.3373], ["In", "2a", 0.6627, 0, 0.6511], ["S", "2a", 0.167, 0, 0.9073], ["S", "2a", 0.5004, 0, 0.2547], ["S", "2a", 0.829, 0, 0.5848]], "relaxed_in": "r²SCAN+rVV10", "starting_structure": "a calculated one, made by putting other elements into a structure from the Materials Project or the Crystallography Open Database and relaxing it with the learned potential PET-OMat"}, "values": {"stable_charges": null, "transition_levels": null}, "ground_state": {"method": "r²SCAN+rVV10", "program": "our DFT code", "energy_above_hull_meV_per_atom": 20, "magnetic_order": "none"}, "notes_on_the_results": {"notes": ["VASP then ran HSE06 on two of the defect's structures and on the perfect cell, with the atoms held. Those are the states that were stable in r²SCAN or might become so, with any other spin that lay lowest in PBEsol but that neither of the two could hold, and the hybrid hasn't tested any other charge. The valence-band top is the perfect cell's highest level, moved by r²SCAN's step from its k-point to the true top, and the gap of 1.3 eV is HSE06's by our DFT code.", "Its levels in HSE06 aren't settled, since not every run finished soundly.", "Counting from the valence-band top, the study from r²SCAN+rVV10's energies, in the same gap, has (+1/−1) unsettled at 0.23 eV. Not all of that study's levels are settled.", "These further numbers aren't settled. HSE06 has only a state at a charge of −1, and so no level."], "on_the_method": {"known_error": "This sort of defect wasn't checked systematically, but donors' levels deeper than 0.1 eV were 0.3 eV from measured ones on average, and anion vacancies' 0.5 eV."}}, "run_times": {"this_property": ["Our DFT code, r²SCAN single point, 2 runs (6 atoms): 6 s (64 k-points) and 18 s (243 k-points) on 4 vCPUs (Intel Xeon).", "Our DFT code, r²SCAN single point with band energies, 2 runs (6 atoms, 144 k-points): 10 s (bands at 10 k-points) and 29 s (bands at 283 k-points) on 4 vCPUs (Intel Xeon).", "Our DFT code, HSE06 single point with band energies (6 atoms, 135 k-points, bands at 1 k-point): 2.4 min on 16 vCPUs (Intel Xeon).", "Our DFT code, r²SCAN single point with band energies (6 atoms, 135 k-points, bands at 4 k-points): 5 s on 4 vCPUs (Intel Xeon 6975P-C).", "Our DFT code, r²SCAN DFPT Γ-point phonons, permittivity and Born charges with their ground state (6 atoms, 243 k-points, further k-points of its own for the field's response): 7 s on one H100 GPU.", "pydefect, finite-size charge corrections, 21 runs: 2 to 3 s each on 4 vCPUs, summing to 54 s.", "Its runs, timed or not, include those on the perfect crystal, and the semilocal search for the defect's structures."]}}